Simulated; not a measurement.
{"formula": "Al2Ge2O7", "space_group": "P2_1/c", "property": "phonon spectrum", "method": {"name": "harmonic phonons by finite displacements in r²SCAN", "program": "Our DFT code for the forces and phonopy 4.13 for the interpolation, with our own scripts for the force constants and sums", "known_error": "In our tests of r²SCAN, 11 of 136 crystals with a measured structure had an imaginary mode, and in 7 crystals whose lowest mode was at 20i to 73i cm⁻¹, VASP's lay within 9 cm⁻¹ of it."}, "notes": ["The force constants are from frozen waves at 8 distinct wavevectors, on a superlattice that is at least 9 Å across.", "The LO–TO splitting is from Born charges and ε∞ found by perturbation theory in our DFT code with r²SCAN.", "The optical frequencies at Γ are without the shift of the longitudinal modes.", "The zone's boundary is listed only where a wave doubles the cell.", "The dispersion's lines are in the reciprocal axes of the conventional cell, and run from Γ up to the wave that doubles the primitive cell. A point with * is interpolated, which is least sure for the lowest branches, and can make a real mode imaginary. At ζ = 0 the longitudinal modes have their shift for that direction. On a superlattice under 10 Å across, a low mode with * can be off by half or more, as one was in our test of HfVGe.", "A negative frequency is an imaginary one.", "Wavevectors q are in the reciprocal axes of the conventional cell.", "The remaining notes are on the crystal's structure and ground state.", "The gap in r²SCAN is typically 20 to 30% too narrow, by our tests."], "caution": "Some of these results are doubtful; see the notes after them.", "values": {"has_imaginary_modes": true, "most_imaginary_frequency_cm-1": -45, "most_imaginary_at": "q = (1/2, 0, 0)", "highest_frequency_cm-1": 1105, "optical_frequencies_at_gamma_cm-1": [61, 81, 104, 104, 134, 140, 144, 149, 159, 175, 183, 219, 219, 227, 233, 249, 255, 267, 303, 307, 321, 325, 327, 331, 339, 357, 361, 366, 375, 401, 405, 409, 414, 452, 471, 495, 496, 496, 497, 545, 551, 559, 561, 596, 610, 616, 620, 626, 661, 689, 692, 733, 816, 834, 844, 859, 859, 905, 914, 922, 945, 1046, 1079], "highest_longitudinal_frequency_at_gamma_cm-1": 1105, "frequencies_at_zone_boundary_cm-1": {"q = (1/2, 0, 0)": [-45, 25, 106, 110, 130, 132, 138, 143, 143, 156, 166, 184, 189, 191, 196, 221, 248, 253, 270, 272, 275, 290, 300, 319, 319, 325, 331, 334, 343, 349, 366, 367, 368, 374, 405, 427, 442, 451, 512, 537, 537, 538, 546, 555, 558, 576, 586, 600, 603, 607, 636, 662, 695, 701, 747, 794, 852, 856, 866, 868, 913, 917, 942, 942, 1054, 1069], "q = (1/2, 1/2, 0)": [35, 35, 110, 110, 122, 122, 134, 134, 163, 163, 170, 170, 196, 196, 217, 217, 245, 245, 263, 263, 284, 284, 307, 307, 324, 324, 329, 329, 339, 339, 354, 354, 393, 393, 412, 412, 447, 447, 523, 523, 542, 542, 555, 555, 559, 559, 588, 588, 612, 612, 648, 648, 696, 696, 771, 771, 853, 853, 866, 866, 924, 924, 935, 935, 1063, 1063], "q = (1/2, 1/2, 1/2)": [55, 55, 100, 100, 122, 122, 136, 136, 145, 145, 153, 153, 194, 194, 212, 212, 234, 234, 271, 271, 286, 286, 306, 306, 313, 313, 330, 330, 361, 361, 370, 370, 424, 424, 439, 439, 461, 461, 462, 462, 529, 529, 539, 539, 588, 588, 600, 600, 624, 624, 644, 644, 719, 719, 727, 727, 849, 849, 869, 869, 906, 906, 942, 942, 1063, 1063], "q = (0, 1/2, 1/2)": [59, 59, 116, 116, 133, 133, 142, 142, 151, 151, 161, 161, 196, 196, 222, 222, 245, 245, 256, 256, 290, 290, 313, 313, 317, 317, 343, 343, 363, 363, 382, 382, 415, 415, 416, 416, 435, 435, 457, 457, 513, 513, 522, 522, 596, 596, 602, 602, 645, 645, 657, 657, 739, 739, 743, 743, 854, 854, 858, 858, 919, 919, 939, 939, 1067, 1067], "q = (1/2, 0, 1/2)": [60, 60, 104, 104, 120, 120, 128, 128, 151, 151, 174, 174, 203, 203, 205, 205, 218, 218, 253, 253, 286, 286, 310, 310, 317, 317, 337, 337, 358, 358, 378, 378, 421, 421, 447, 447, 451, 451, 466, 466, 523, 523, 542, 542, 581, 581, 603, 603, 622, 622, 650, 650, 716, 716, 728, 728, 850, 850, 869, 869, 906, 906, 941, 941, 1064, 1064], "q = (0, 1/2, 0)": [63, 63, 70, 70, 85, 85, 121, 121, 126, 126, 147, 147, 200, 200, 205, 205, 229, 229, 249, 249, 294, 294, 311, 311, 325, 325, 345, 345, 368, 368, 376, 376, 400, 400, 412, 412, 461, 461, 489, 489, 500, 500, 547, 547, 568, 568, 593, 593, 623, 623, 663, 663, 690, 690, 805, 805, 836, 836, 861, 861, 917, 917, 951, 951, 1081, 1081], "q = (0, 0, 1/2)": [71, 71, 108, 108, 130, 130, 141, 141, 152, 152, 175, 175, 195, 195, 213, 213, 244, 244, 268, 268, 279, 279, 313, 313, 318, 318, 346, 346, 363, 363, 375, 375, 407, 407, 418, 418, 442, 442, 460, 460, 510, 510, 525, 525, 594, 594, 603, 603, 642, 642, 660, 660, 733, 733, 758, 758, 848, 848, 862, 862, 910, 910, 943, 943, 1067, 1067]}, "dispersion_cm-1": {"(ζ, 0, 0)": {"ζ = 0": [0, 0, 0, 63, 81, 104, 104, 140, 143, 144, 149, 159, 176, 183, 219, 227, 231, 233, 255, 267, 284, 303, 321, 322, 325, 327, 331, 346, 357, 361, 365, 375, 401, 405, 409, 414, 457, 471, 495, 496, 496, 523, 549, 551, 559, 561, 596, 610, 616, 620, 626, 661, 692, 733, 812, 816, 834, 844, 859, 861, 905, 914, 922, 973, 1046, 1087], "ζ = 1/4*": [25, 55, 70, 73, 115, 122, 129, 131, 142, 156, 159, 170, 186, 188, 203, 216, 232, 243, 261, 265, 285, 296, 313, 317, 319, 332, 333, 343, 347, 360, 360, 373, 391, 396, 399, 427, 442, 454, 503, 516, 520, 539, 543, 552, 554, 580, 595, 595, 605, 616, 636, 661, 710, 718, 751, 805, 845, 857, 862, 865, 910, 920, 921, 965, 1051, 1078], "ζ = 1/2": [-45, 25, 106, 110, 130, 132, 138, 143, 143, 156, 166, 184, 189, 191, 196, 221, 248, 253, 270, 272, 275, 290, 300, 319, 319, 325, 331, 334, 343, 349, 366, 367, 368, 374, 405, 427, 442, 451, 512, 537, 537, 538, 546, 555, 558, 576, 586, 600, 603, 607, 636, 662, 695, 701, 747, 794, 852, 856, 866, 868, 913, 917, 942, 942, 1054, 1069]}, "(0, ζ, 0)": {"ζ = 0": [0, 0, 0, 61, 93, 104, 104, 134, 140, 144, 155, 159, 175, 186, 219, 219, 227, 233, 249, 255, 267, 307, 321, 324, 325, 331, 338, 339, 361, 361, 365, 375, 401, 407, 409, 414, 452, 471, 495, 496, 496, 497, 545, 551, 561, 561, 596, 610, 616, 620, 661, 667, 689, 692, 790, 816, 834, 844, 859, 859, 914, 922, 945, 956, 1079, 1083], "ζ = 1/4*": [33, 37, 59, 71, 91, 93, 98, 129, 136, 143, 144, 163, 183, 191, 212, 218, 219, 239, 246, 253, 278, 307, 308, 321, 322, 333, 338, 346, 363, 364, 371, 377, 399, 405, 411, 414, 454, 468, 492, 492, 498, 500, 545, 550, 564, 565, 592, 603, 619, 622, 661, 665, 690, 691, 795, 814, 834, 841, 860, 860, 915, 920, 947, 954, 1080, 1083], "ζ = 1/2": [63, 63, 70, 70, 85, 85, 121, 121, 126, 126, 147, 147, 200, 200, 205, 205, 229, 229, 249, 249, 294, 294, 311, 311, 325, 325, 345, 345, 368, 368, 376, 376, 400, 400, 412, 412, 461, 461, 489, 489, 500, 500, 547, 547, 568, 568, 593, 593, 623, 623, 663, 663, 690, 690, 805, 805, 836, 836, 861, 861, 917, 917, 951, 951, 1081, 1081]}, "(0, 0, ζ)": {"ζ = 0": [0, 0, 0, 66, 81, 104, 104, 135, 140, 144, 149, 159, 181, 183, 219, 227, 233, 242, 255, 256, 267, 303, 307, 321, 325, 327, 331, 344, 357, 361, 365, 375, 401, 405, 409, 414, 457, 471, 495, 496, 496, 505, 551, 559, 561, 593, 610, 616, 620, 626, 654, 661, 692, 733, 772, 816, 834, 844, 859, 863, 905, 914, 922, 967, 1046, 1090], "ζ = 1/4*": [55, 60, 76, 80, 104, 114, 131, 136, 144, 153, 158, 168, 196, 200, 210, 229, 235, 240, 258, 266, 267, 286, 287, 309, 324, 336, 343, 353, 356, 366, 374, 376, 392, 401, 422, 422, 463, 465, 470, 471, 486, 497, 543, 566, 575, 596, 600, 612, 624, 640, 655, 664, 703, 739, 769, 778, 841, 855, 855, 864, 906, 913, 928, 960, 1053, 1082], "ζ = 1/2": [71, 71, 108, 108, 130, 130, 141, 141, 152, 152, 175, 175, 195, 195, 213, 213, 244, 244, 268, 268, 279, 279, 313, 313, 318, 318, 346, 346, 363, 363, 375, 375, 407, 407, 418, 418, 442, 442, 460, 460, 510, 510, 525, 525, 594, 594, 603, 603, 642, 642, 660, 660, 733, 733, 758, 758, 848, 848, 862, 862, 910, 910, 943, 943, 1067, 1067]}}, "density_of_states": {"bin_width_cm-1": 100, "percent_of_modes": [5, 15, 14, 16, 10, 11, 8, 5, 6, 6, 3, 0], "percent_imaginary": 0.1}, "mean_frequency_cm-1": null, "zero_point_energy_meV_per_atom": null, "vibrational_entropy_J_per_K_mol_atoms": null, "isochoric_heat_capacity_J_per_K_mol_atoms": null}, "structure": {"cell": {"a": 4.972, "b": 9.604, "c": 5.405, "beta": 104.47}, "sites": [["Al", "4e", 0.335, 0.1912, 0.6622], ["Ge", "4e", 0.1613, 0.6017, 0.3199], ["O", "2a", 0, 0, 0], ["O", "4e", 0.1016, 0.2194, 0.3303], ["O", "4e", 0.3067, 0.0092, 0.6436], ["O", "4e", 0.4306, 0.7113, 0.4969]], "relaxed_in": "r²SCAN", "starting_structure": "a calculated one from the Alexandria database"}, "ground_state": {"method": "r²SCAN", "program": "our DFT code", "energy_above_hull_meV_per_atom": 73, "magnetic_order": "none"}, "notes_on_the_results": {"notes": ["There are imaginary modes at 1 of the 8 wavevectors that were calculated. The lowest calculated mode is 45i cm⁻¹ at q = (1/2, 0, 0). It has 92% of its kinetic energy on O. O moves furthest. So the crystal would distort at 0 K, unless zero-point motion prevents it. Heat can make such a structure stable, which harmonic phonons can't show.", "The sums over the modes don't count as values, since they need every mode to be real. With every imaginary mode, which is 0.1% of all, taken as a real one of the same size, the sums over the zone give a mean frequency of 454 cm⁻¹, a zero-point energy of 84.4 meV per atom, and at 298 K an entropy of 16.1 and a heat capacity of 16.8 J/(K·mol of atoms). The lowest gap in the spectrum runs from 874 to 900 cm⁻¹.", "The remaining notes are on the crystal's structure and ground state.", "Another structure of this formula, a measured one (COD 1001676) in space group C2/c, lies 45 meV per atom below the crystal."]}, "run_times": {"this_property": ["Our DFT code, r²SCAN single point, 37 runs (22 atoms, 48 k-points): 15 to 30 s each on 4 vCPUs (AMD EPYC), summing to 15 min.", "Our DFT code, r²SCAN single point, 122 runs (44 atoms, 24 k-points): 12 to 26 s each on 16 vCPUs, summing to 36 min.", "Our DFT code, r²SCAN DFPT permittivity and Born charges with their ground state (22 atoms, 40 k-points, further k-points of its own for the field's response): 20 s on 16 vCPUs (AMD EPYC).", "phonopy, phonon spectrum and thermal properties from given force constants (22 atoms): 19 s on 4 vCPUs (Intel Xeon).", "phonopy, phonon density of states from given force constants (22 atoms): 5 s on 4 vCPUs (Intel Xeon).", "phonopy, phonon dispersion from given force constants (22 atoms): 2 s on 4 vCPUs (Intel Xeon).", "Together these used 11 vCPU-hours."]}}